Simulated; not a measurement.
{"formula": "NiInGaO4", "space_group": "Imma", "property": "orbital make-up of the electronic states", "method": {"name": "r²SCAN+U (U = 2.4 eV on Ni), with Löwdin's projections of the states", "program": "our DFT code", "known_error": "In our tests on eleven compounds of Cr to Ni, VASP's U, which acts on other orbitals than our DFT code's, gave the d states 1 to 9 points more of the valence edge, in one made the lowest empty state another band's, and moved the d states' centre up by up to 0.4 eV and the anion's p down by up to 0.6 in the five where those were compared, while another choice of orbitals often changes a share by 10 to 60% of itself."}, "notes": ["Our DFT code projects the states on free atoms' orbitals, made orthogonal by Löwdin's method, and our own script averages over energy, so counts and shares are approximate.", "A shell's centre is the mean energy of the middle 80% of its filled states, over all its element's atoms, and its marks are the means around their 10% and 90% points. Its count includes its share of the bonds, so a formally empty shell has one too.", "What a shell has below the lowest energy that is counted, as in the 2s bands of N, O and F, is left out, so its count can be short.", "Energies are from the valence-band top, and states are counted down to −12 eV, or −17 for In 5s and Ga 4s. A shell may have gaps between its marks, so its centre is a mean and needn't be a level. Weight in a distant band can pull a mark far out, and the centre too.", "The U lowers the filled states of the shell that it acts on and raises the empty ones, so these figures depend on its size.", "The shares of the highest filled and the lowest empty state are means over any states that are degenerate with them. Those within 0.3 eV can differ, since a flatter band nearby can outweigh that state.", "These states are calculated without spin–orbit coupling, which would split In 5p.", "The remaining notes are on the crystal's structure and ground state.", "In our tests on oxides of divalent Mn or Ni, the gap in r²SCAN with a U was mostly too narrow, by up to 1.8 eV.", "r²SCAN+U can choose the wrong magnetic order, or give one to a crystal that really has none."], "caution": "Some of these results are doubtful; see the notes after them.", "values": {"filled_shells": {"Ni 3d": {"electrons_per_atom": 8.2, "centre_eV": -2.69, "lower_mark_eV": -5.2, "upper_mark_eV": -1.0}, "In 5s": {"electrons_per_atom": 0.5, "centre_eV": -5.54, "lower_mark_eV": -6.9, "upper_mark_eV": -3.0}, "In 5p": {"electrons_per_atom": 0.7, "centre_eV": -4.06, "lower_mark_eV": -6.1, "upper_mark_eV": -2.0}, "Ga 4s": {"electrons_per_atom": 0.5, "centre_eV": -6.19, "lower_mark_eV": -7.7, "upper_mark_eV": -3.7}, "Ga 4p": {"electrons_per_atom": 0.7, "centre_eV": -3.98, "lower_mark_eV": -5.7, "upper_mark_eV": -1.9}, "O 2p": {"electrons_per_atom": 5.0, "centre_eV": -2.95, "lower_mark_eV": -5.7, "upper_mark_eV": -1.0}}, "shares_within_0.3_eV_of_the_valence_band_top_percent": {"O 2p": 78, "Ni 3d": 19, "the rest": 2}, "shares_within_0.3_eV_of_the_conduction_band_bottom_percent": {"In 5s": 24, "Ga 4s": 22, "O 2p": 7, "In 5p": 2, "Ga 4p": 2, "Ni 3d": 1, "the rest": 43}, "shares_of_the_highest_filled_state_percent": {"O 2p": 80, "Ni 3d": 19, "the rest": 1}, "shares_of_the_lowest_empty_state_percent": {"In 5s": 26, "Ga 4s": 24, "O 2p": 3, "Ni 3d": 1, "the rest": 47}}, "structure": {"cell": {"a": 5.998, "b": 6.157, "c": 8.508}, "sites": [["Ni", "4c", 0.25, 0.25, 0.25], ["In", "4a", 0, 0, 0], ["Ga", "4e", 0, 0.25, 0.6275], ["O", "8h", 0, 0.0074, 0.2524], ["O", "8i", 0.2499, 0.25, 0.4945]], "relaxed_in": "r²SCAN+U (U = 2.4 eV on Ni)", "starting_structure": "a calculated one from the Alexandria database"}, "ground_state": {"method": "r²SCAN+U", "program": "our DFT code", "energy_above_hull_meV_per_atom": 43, "magnetic_order": "antiferromagnetic"}, "notes_on_the_results": {"notes": ["The rest of the states lies in shells that aren't named, such as most elements' outer s, or in no orbital, as between the atoms. At the conduction-band bottom it is so large that the named shells are a poor description. Most metals' empty p shells aren't projected on, so their neighbours' counts and shares take in part of that weight."]}, "run_times": {"this_property": ["Our DFT code, r²SCAN+U single point with density of states (28 atoms, 60 k-points, 630-point k-mesh for the density of states, spin-polarised): 1.7 min on 16 vCPUs (AMD EPYC)."]}}